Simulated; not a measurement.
{"formula": "Ba2CoF6", "space_group": "Cmce", "property": "magnetic ground state among collinear orders", "method": {"name": "r²SCAN+U (U = 2.3 eV on Co)", "program": "dft", "known_error": "On oxides and halides with a U in our tests, it told rightly whether a magnet has a net moment or is an antiferromagnet in 158 of 184, missed measured ordered moments by 0.3 μB on average, and gave an order to 10 of 11 that really have none. Its competing phases and elements may have used any of our builds. Put on one zero, their energies agreed within 0.13 meV per atom in nine of ten, but about one magnetic run in fifty ended in another state."}, "notes": ["The moments are spins alone, and a site's is that within a sphere whose radius is about 0.4 of its atom's shortest bond.", "In our tests on five chlorides and bromides, the gap in r²SCAN with a U was up to 1.5 eV too narrow. We have tested no fluoride, whose gap may be several eV too narrow."], "caution": "Some of these results are doubtful; see the notes after them.", "values": {"magnetic_order": "ferromagnetic", "kind_of_order_is_decided_in_this_method": false, "net_moment_μB_per_formula_unit": 3.0, "magnetisation_T": 0.23, "site_moments_μB": {"Co": 2.64}, "list_of_orders": [{"order": "spins opposed in half of the Co–Co pairs at 5.41 Å, half at 6.36 Å and none at 7.41 Å", "energy_meV_per_magnetic_atom": -0.1}, {"order": "spins opposed in half of the Co–Co pairs at 5.41 Å, half at 6.36 Å and all at 7.41 Å", "energy_meV_per_magnetic_atom": -0.1}, {"order": "spins opposed in all of the Co–Co pairs at 5.41 Å, none at 6.36 Å and none at 7.41 Å", "energy_meV_per_magnetic_atom": 0.0}, {"order": "spins opposed in none of the Co–Co pairs at 5.41 Å, all at 6.36 Å and none at 7.41 Å", "energy_meV_per_magnetic_atom": 0.0}, {"order": "parallel spins", "energy_meV_per_magnetic_atom": 0}]}, "structure": {"cell": {"a": 7.881, "b": 10.334, "c": 7.412}, "sites": [["Ba", "8f", 0, 0.1756, 0.3911], ["Co", "4a", 0, 0, 0], ["F", "8f", 0, 0.0779, 0.7359], ["F", "16g", 0.1676, 0.1385, 0.0756]], "relaxed_in": "r²SCAN+U (U = 2.3 eV on Co)", "starting_structure": "a calculated one from the Alexandria database"}, "ground_state": {"method": "r²SCAN+U", "program": "dft", "energy_above_hull_meV_per_atom": 30}, "notes_on_the_results": {"notes": ["By their coarse meshes of k-points, the list's energies can be several meV off.", "The lowest orders that were compared lie within 1 meV per magnetic atom of each other, so in this method the crystal would order only below about 10 K, if at all, unless other pairs of spins couple more strongly.", "Another structure of this formula, one built by analogy with a form of Ba₂CuF₆, in space group Cmce too but with its atoms arranged differently, lies 28 meV per atom below the crystal.", "Another structure of this formula, one from the Materials Project in space group I4/mmm, lies 23 meV per atom below the crystal.", "The magnetic order is undecided, since the lowest states are too close to rank with confidence. One of them has opposed spins and no net moment, and the values are for another.", "This is the lowest state found from nine collinear starts. The list's distances and energies, per Co, are from rougher runs with fewer k-points, on the structure relaxed from parallel spins. The differences below zero are too small for those runs to tell, and the lowest had no final run. The list leaves out further states, from 0.0 up.", "The electrons with a U may settle in several states, and this is the lowest that a search found in this cell. The orbitals with a U have less symmetry than the starting structure, and the atoms were free to follow."]}}